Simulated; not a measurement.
{"formula": "MgMn4O8", "space_group": "Pm", "property": "band gap", "method": {"name": "HSE06, without phonons or spin–orbit coupling", "program": "dft", "known_error": "In our tests on 44 magnetic insulators of 3d metals, HSE06 missed the measured gap, mostly an edge of absorption, by 0.7 eV on average, and was usually too wide."}, "notes": ["Whether the gap is direct is judged in the zone of the magnetic cell, which is twice as large as the crystal's primitive cell and folds its bands.", "Excitations within a partly filled d shell can absorb light far below this gap.", "The remaining notes are on the crystal's structure and ground state.", "r²SCAN+U can choose the wrong magnetic order, or give one to a crystal that really has none."], "caution": "The crystal's structure or ground state is in some doubt; see the notes after the results.", "structure": {"cell": {"a": 5.282, "b": 2.854, "c": 9.072, "beta": 92.06}, "sites": [["Mg", "1a", 0, 0, 0], ["Mn", "1a", 0.0096, 0, 0.6975], ["Mn", "1a", 0.3667, 0, 0.2323], ["Mn", "1b", 0.4945, 0.5, 0.9202], ["Mn", "1b", 0.8497, 0.5, 0.4362], ["O", "1a", 0.2963, 0, 0.8351], ["O", "1a", 0.6398, 0, 0.0358], ["O", "1a", 0.7358, 0, 0.5632], ["O", "1a", 0.9887, 0, 0.3348], ["O", "1b", 0.1261, 0.5, 0.5829], ["O", "1b", 0.2057, 0.5, 0.1065], ["O", "1b", 0.5347, 0.5, 0.329], ["O", "1b", 0.8798, 0.5, 0.8221]], "relaxed_in": "r²SCAN+U (U = 1.7 eV on Mn)", "starting_structure": "a calculated one from the Materials Project"}, "values": {"band_gap_eV": 2.57, "gap_type": "indirect", "least_direct_gap_eV": 2.71, "sizes_of_the_largest_moments_within_atomic_spheres_μB": {"Mn": 3.29}}, "ground_state": {"method": "r²SCAN+U", "program": "dft", "energy_above_hull_meV_per_atom": 74, "band_gap_eV": 1.44, "magnetic_order": "antiferromagnetic"}, "notes_on_the_results": {"notes": ["The remaining notes are on the crystal's structure and ground state.", "Another structure of this formula, one from the Materials Project in space group R-3m, lies 23 meV per atom below the crystal."]}, "run_times": {"this_property": ["HSE06 single point with band energies (26 atoms, 32 k-points, bands at 8 k-points, spin-polarised): 1.9 min on 16 vCPUs (Intel Xeon)."]}}